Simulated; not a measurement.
{"formula": "Gd(OH)2Br", "space_group": "P2_1/m", "property": "band gap", "method": {"name": "HSE06, without phonons or spin–orbit coupling", "program": "dft", "known_error": "In our tests on crystals other than halides to which it gave 4 to 6 eV, HSE06 missed 14 measured band gaps by 0.4 eV on average, nearly always too narrow, and 28 edges of absorption by as much, either way."}, "notes": ["Whether the gap is direct is judged in the zone of the magnetic cell, which is twice as large as the crystal's primitive cell and folds its bands.", "HSE06 with spin–orbit coupling isn't set up here for magnets.", "The remaining notes are on the crystal's structure and ground state.", "r²SCAN+rVV10 can choose the wrong magnetic order, or give one to a crystal that really has none."], "caution": "The crystal's structure or ground state is in some doubt; see the notes after the results.", "structure": {"cell": {"a": 6.173, "b": 3.788, "c": 6.941, "beta": 110.57}, "sites": [["Gd", "2e", 0.2001, 0.25, 0.3816], ["O", "2e", 0.0627, 0.25, 0.6576], ["O", "2e", 0.6039, 0.25, 0.4218], ["H", "2e", 0.1776, 0.25, 0.7951], ["H", "2e", 0.6162, 0.25, 0.2866], ["Br", "2e", 0.7314, 0.25, 0.9375]], "relaxed_in": "r²SCAN+rVV10", "starting_structure": "a calculated one, made by putting other elements into a structure from the Materials Project or the Crystallography Open Database and relaxing it with the learned potential PET-OMat"}, "values": {"band_gap_eV": 5.3, "gap_type": "direct", "least_direct_gap_eV": 5.3, "band_gap_with_spin_orbit_eV": null}, "ground_state": {"method": "r²SCAN+rVV10", "program": "dft", "energy_above_hull_meV_per_atom": 0, "band_gap_eV": 3.86, "magnetic_order": "antiferromagnetic"}, "notes_on_the_results": {"notes": ["The remaining notes are on the crystal's structure and ground state.", "The crystal's strongest bonds, judged by their lengths, formed layers before its relaxation, and now form a three-dimensional network."]}, "run_times": {"this_property": ["HSE06 single point with band energies (24 atoms, 24 k-points, bands at 7 k-points, spin-polarised): 64 s on 16 vCPUs (Intel Xeon)."]}}